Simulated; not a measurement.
{"material": "amorphous SiO₂/largely crystalline HfO₂ with an oxide layer of 75% Tc and 25% B", "family": "dipole layers between amorphous silica and largely crystalline hafnia", "design": {"dopant": "B", "codopant": "Tc", "share": 75}, "added_cations_1e14_per_cm2": {"B": 1.81, "Tc": 5.44}, "method": "Learned potentials made this structure. NEP89 quenched the two films, and PET-MAD relaxed them, and then, with every mass set to 25 u, melted the middle of the stack at 5000 K, held it at 3200 K for 4.5 ps, cooled it to 1400 K in 9 ps and then to 100 K, and relaxed it. r²SCAN at 500 eV (PAW, Γ point, dipole correction) then relaxed it for up to 12 steps, towards 0.12 eV/Å. Atoms tagged 0 stayed where the potentials put them, and those tagged 2 moved as one body. The undoped stacks' and crystalline oxides' values were calculated beforehand in the DFT code, with the same PAW files. A threshold shift is the vacuum step of a blank, which is the same stack with a layer of HfO₂, less this stack's. In trials with Tc alone, no chain of bonds joined the silica to the hafnia in 8 of 11 cells. The shift of such a cell is that of two separate faces with the oxide between them, and not of a bonded gate stack.", "check_against_measurements": "This method missed its check: for six elements, differences between mean shifts were 0.32 V off, where 0.25 was allowed and predicting no change gives 0.44. That supports a large change's direction, and not its size. The other quantities are unchecked. No measured shift was compared for B. No measured shift was compared for Tc.", "limits": "There is no silicon channel, gate metal or fixed charge, and the layer was put at the interface by hand. The potentials have no explicit long-range electrostatics. PET-MAD's energies favour large dipoles more than r²SCAN's do, so it probably exaggerates differences between layers. The slab's free faces can set its gap. The melt's height is fixed by an assumed volume for each oxide, which the added thickness mostly repeats.", "note": "This is one small glass. Its step scatters from glass to glass by 0.6 to 1.2 V, depending on the layer, so only the mean of many is a prediction. A state's shares are as the DFT code divides it among the atoms, and another division would give other shares.", "zero_of_the_shifts": "The blank only adds HfO₂ to HfO₂, which should shift nothing, yet its vacuum step lies 0.26 ± 0.05 V from that of the stack with no layer, for an unknown cause. So the zero of these shifts is unsure by about that much, and those from the blank were mostly more negative than the measured ones.", "left_out_of_the_mean_because": "the gap was under 0.2 eV", "r2SCAN": {"vacuum_step_hafnia_less_silica_eV": -2.547, "slab_gap_eV": 0.006, "highest_filled_state_shares": {"O": 0.96, "Si": 0.04, "Hf": 0.0, "Tc": 0.0, "B": 0.0}, "lowest_empty_state_shares": {"O": 0.45, "Si": 0.0, "Hf": 0.03, "Tc": 0.52, "B": 0.0}, "threshold_shift_V": 0.858, "largest_force_left_eV_per_angstrom": 0.226, "dopants": {"B": {"effective_coordination_number": 2.46, "oxygen_bond_angstrom": 1.312, "share_of_its_oxygens_on_Si": 0.0, "share_of_its_oxygens_on_Hf": 0.8}, "Tc": {"effective_coordination_number": 4.43, "oxygen_bond_angstrom": 1.772, "share_of_its_oxygens_on_Si": 0.04, "share_of_its_oxygens_on_Hf": 0.64}}, "Si_O_Si_bridges": 47, "oxygens_on_one_Si": 2, "O_O_bonds": 0}, "structure_from_the_learned_potentials": {"cell_angstrom": [10.5, 10.5, 31.0], "elements": "O O O O O O O O O Si O O Si Si O Si Si Si O O O O O O O Si O O O O O Si O O O O O O O O O O Si Si Si O Si O O O Si O O O Si Si O O Si Si Si O Si O Si Si O O Si O Si Si O Hf O O O O O O O Hf Hf O O O Hf Hf O Hf O O O Hf Hf O Hf O O O Hf O O O O O O Hf O O O O Hf O O Hf O Hf Hf O O O O Hf O Hf O O O O O Hf O Hf Hf O Hf Hf O Hf O Hf O O O O O O Tc O O O Tc O O O Tc B O B O Tc O O O O Tc O O O O O O O Tc O", "tags": "10010001001010111010110111011000110111100011001000000010111011111011000022212112122111212112221111111212121121222111112212211211122222122122212211111111111111111111111111111111", "positions_angstrom": [[2.37, 2.496, 10.056], [7.977, 2.748, 6.663], [0.426, 9.484, 7.246], [1.784, 1.39, 12.333], [2.584, 2.646, 5.536], [4.185, 0.449, 5.997], [9.515, 9.741, 5.059], [1.568, 5.685, 9.66], [2.039, 4.202, 7.562], [7.746, 1.691, 7.859], [0.387, 9.788, 11.845], [6.371, 1.012, 7.402], [3.23, 1.784, 8.859], [0.568, 9.525, 5.619], [4.299, 5.546, 21.754], [5.281, 4.965, 9.403], [1.417, 5.694, 11.275], [9.56, 9.828, 8.033], [6.227, 10.307, 10.207], [1.297, 8.131, 5.122], [8.561, 6.182, 9.898], [4.328, 2.698, 8.164], [8.597, 4.931, 5.422], [8.817, 8.274, 11.621], [7.526, 2.041, 9.44], [2.412, 2.724, 11.656], [0.085, 3.268, 6.034], [7.608, 6.231, 12.342], [5.717, 6.121, 10.473], [8.351, 9.051, 7.278], [9.152, 0.88, 7.863], [5.559, 10.349, 6.655], [3.871, 2.718, 12.402], [10.397, 6.133, 11.732], [2.138, 6.81, 7.298], [3.809, 0.431, 9.587], [9.747, 9.427, 9.553], [6.393, 2.061, 11.797], [1.728, 4.201, 11.889], [9.245, 4.48, 8.006], [2.243, 1.184, 7.688], [7.773, 6.522, 7.373], [8.88, 6.677, 11.407], [3.679, 7.981, 11.758], [9.147, 3.828, 6.498], [1.614, 5.299, 5.239], [5.281, 3.259, 11.848], [8.038, 7.598, 5.036], [1.598, 0.23, 5.286], [6.657, 4.666, 8.633], [1.607, 3.85, 6.044], [4.051, 5.562, 8.556], [10.165, 6.702, 6.402], [6.602, 9.758, 5.515], [7.122, 1.083, 10.697], [1.216, 6.734, 5.962], [1.339, 10.196, 14.252], [4.97, 7.308, 12.576], [4.876, 9.735, 9.464], [2.69, 1.112, 6.119], [5.998, 6.11, 12.066], [2.525, 6.816, 11.744], [9.459, 9.654, 11.12], [4.247, 8.482, 10.304], [1.675, 10.315, 12.643], [8.066, 5.465, 8.553], [4.924, 3.707, 10.343], [8.465, 0.417, 11.349], [8.619, 6.443, 6.0], [5.19, 9.317, 7.887], [2.451, 5.576, 8.31], [8.099, 9.102, 5.666], [5.638, 3.875, 24.146], [4.168, 7.376, 25.534], [2.873, 2.128, 25.909], [1.784, 5.519, 22.34], [5.315, 9.125, 25.959], [7.022, 5.65, 22.188], [4.69, 3.567, 20.265], [8.168, 3.877, 23.956], [7.521, 2.595, 15.121], [6.755, 5.625, 24.437], [1.504, 2.128, 24.434], [1.811, 2.107, 22.334], [1.141, 9.324, 18.743], [2.369, 0.931, 20.112], [1.505, 9.127, 24.432], [0.571, 5.57, 20.644], [0.066, 2.125, 25.96], [3.331, 0.252, 21.868], [4.285, 0.81, 14.587], [2.874, 9.13, 25.906], [2.872, 5.631, 25.908], [4.168, 0.375, 25.536], [8.537, 3.896, 21.889], [4.369, 2.188, 22.136], [3.164, 3.894, 21.828], [10.218, 0.337, 20.499], [5.67, 9.638, 18.972], [4.864, 6.322, 16.07], [2.861, 10.046, 18.629], [2.918, 7.377, 23.949], [5.942, 1.882, 18.85], [5.313, 5.624, 25.959], [7.788, 6.068, 19.784], [8.123, 5.628, 25.913], [5.239, 0.416, 21.018], [5.871, 5.318, 20.273], [0.388, 3.878, 24.147], [7.015, 9.328, 22.244], [0.389, 7.378, 24.146], [0.066, 9.127, 25.959], [9.419, 7.377, 25.539], [9.556, 9.031, 22.143], [9.582, 2.117, 22.199], [6.962, 3.028, 17.024], [1.858, 9.199, 22.247], [0.588, 8.913, 20.622], [4.167, 3.874, 25.537], [8.168, 0.377, 23.955], [5.292, 7.353, 20.684], [8.124, 2.129, 25.914], [8.17, 7.376, 23.955], [0.627, 2.148, 20.729], [9.929, 7.342, 20.374], [6.756, 2.127, 24.439], [10.085, 5.716, 18.531], [3.576, 9.153, 20.258], [4.546, 9.051, 22.347], [2.918, 0.377, 23.95], [5.64, 0.377, 24.147], [9.421, 0.375, 25.538], [0.389, 0.377, 24.143], [1.503, 5.628, 24.433], [3.366, 7.411, 21.796], [5.315, 2.126, 25.964], [6.756, 9.126, 24.436], [8.634, 0.315, 21.878], [5.642, 7.376, 24.146], [9.418, 3.876, 25.541], [8.124, 9.129, 25.912], [8.399, 7.324, 21.734], [2.916, 3.877, 23.952], [0.065, 5.627, 25.962], [2.962, 9.323, 12.41], [2.454, 2.768, 15.098], [8.907, 10.032, 14.929], [1.913, 7.17, 20.417], [8.425, 5.644, 18.062], [8.116, 6.967, 17.105], [2.306, 5.98, 16.948], [9.723, 2.074, 13.999], [5.825, 9.082, 20.583], [7.085, 3.627, 20.504], [5.677, 4.61, 12.671], [7.539, 0.947, 20.197], [5.826, 2.178, 20.85], [8.641, 2.331, 14.522], [6.972, 2.088, 22.345], [7.232, 1.317, 18.914], [3.607, 8.438, 17.432], [3.72, 1.888, 15.728], [0.255, 8.541, 16.205], [8.628, 4.238, 16.95], [6.636, 4.677, 18.218], [4.394, 5.988, 18.785], [3.785, 6.684, 17.301], [7.979, 1.482, 17.826], [0.2, 0.712, 16.692], [5.026, 2.956, 16.248], [3.184, 0.982, 17.14], [7.457, 8.474, 20.144], [9.902, 3.768, 20.349], [9.607, 5.62, 22.103], [10.489, 10.042, 15.494], [1.873, 3.884, 20.302]]}, "structure_after_r2SCAN": {"cell_angstrom": [10.5, 10.5, 31.0], "elements": "O O O O O O O O O Si O O Si Si O Si Si Si O O O O O O O Si O O O O O Si O O O O O O O O O O Si Si Si O Si O O O Si O O O Si Si O O Si Si Si O Si O Si Si O O Si O Si Si O Hf O O O O O O O Hf Hf O O O Hf Hf O Hf O O O Hf Hf O Hf O O O Hf O O O O O O Hf O O O O Hf O O Hf O Hf Hf O O O O Hf O Hf O O O O O Hf O Hf Hf O Hf Hf O Hf O Hf O O O O O O Tc O O O Tc O O O Tc B O B O Tc O O O O Tc O O O O O O O Tc O", "tags": "10010001001010111010110111011000110111100011001000000010111011111011000022212112122111212112221111111212121121222111112212211211122222122122212211111111111111111111111111111111", "positions_angstrom": [[2.312, 2.425, 10.108], [7.977, 2.748, 6.663], [0.426, 9.484, 7.246], [1.767, 1.376, 12.43], [2.584, 2.646, 5.536], [4.185, 0.449, 5.997], [9.515, 9.741, 5.059], [1.573, 5.655, 9.667], [2.039, 4.202, 7.562], [7.746, 1.691, 7.859], [0.371, 9.789, 11.898], [6.371, 1.012, 7.402], [3.168, 1.713, 8.927], [0.568, 9.525, 5.619], [4.438, 4.884, 21.953], [5.287, 4.988, 9.397], [1.414, 5.674, 11.278], [9.56, 9.828, 8.033], [6.227, 10.29, 10.2], [1.297, 8.131, 5.122], [8.553, 6.175, 9.904], [4.258, 2.664, 8.231], [8.597, 4.931, 5.422], [8.823, 8.263, 11.612], [7.519, 2.031, 9.442], [2.38, 2.693, 11.701], [0.085, 3.268, 6.034], [7.602, 6.228, 12.344], [5.712, 6.117, 10.481], [8.351, 9.051, 7.278], [9.152, 0.88, 7.863], [5.559, 10.349, 6.655], [3.864, 2.701, 12.382], [10.391, 6.105, 11.734], [2.138, 6.81, 7.298], [3.789, 0.38, 9.611], [9.766, 9.447, 9.562], [6.372, 2.042, 11.776], [1.707, 4.18, 11.908], [9.245, 4.48, 8.006], [2.243, 1.184, 7.688], [7.773, 6.522, 7.373], [8.878, 6.667, 11.408], [3.678, 7.959, 11.741], [9.147, 3.828, 6.498], [1.614, 5.299, 5.239], [5.267, 3.237, 11.81], [8.038, 7.598, 5.036], [1.598, 0.23, 5.286], [6.657, 4.666, 8.633], [1.607, 3.85, 6.044], [4.051, 5.562, 8.556], [10.165, 6.702, 6.402], [6.602, 9.758, 5.515], [7.121, 1.065, 10.69], [1.216, 6.734, 5.962], [1.486, 10.073, 14.301], [4.961, 7.292, 12.583], [4.883, 9.702, 9.465], [2.69, 1.112, 6.119], [5.994, 6.103, 12.069], [2.528, 6.788, 11.74], [9.466, 9.652, 11.129], [4.268, 8.437, 10.291], [1.681, 10.281, 12.684], [8.066, 5.465, 8.553], [4.909, 3.69, 10.294], [8.456, 0.406, 11.367], [8.619, 6.443, 6.0], [5.19, 9.317, 7.887], [2.451, 5.576, 8.31], [8.099, 9.102, 5.666], [5.806, 3.192, 24.334], [4.336, 6.693, 25.721], [3.04, 1.446, 26.096], [1.917, 4.827, 22.524], [5.483, 8.442, 26.147], [7.16, 4.981, 22.385], [4.803, 2.888, 20.456], [8.335, 3.194, 24.144], [7.569, 1.924, 15.339], [6.922, 4.942, 24.625], [1.672, 1.446, 24.622], [1.982, 1.421, 22.503], [1.289, 8.649, 18.941], [2.554, 0.273, 20.269], [1.673, 8.444, 24.619], [0.693, 4.898, 20.831], [0.234, 1.442, 26.148], [3.47, -0.429, 22.041], [4.383, 0.549, 14.573], [3.041, 8.447, 26.094], [3.039, 4.948, 26.095], [4.336, -0.308, 25.724], [8.694, 3.215, 22.089], [4.533, 1.528, 22.342], [3.276, 3.243, 22.02], [10.385, -0.342, 20.701], [5.762, 9.014, 19.134], [4.756, 5.483, 16.278], [2.998, 9.359, 18.773], [3.086, 6.694, 24.137], [6.119, 1.265, 19.062], [5.481, 4.942, 26.147], [7.895, 5.441, 20.017], [8.29, 4.945, 26.101], [5.415, -0.254, 21.232], [5.991, 4.67, 20.465], [0.556, 3.195, 24.335], [7.191, 8.611, 22.429], [0.557, 6.695, 24.334], [0.234, 8.444, 26.147], [9.587, 6.694, 25.727], [9.717, 8.353, 22.336], [9.753, 1.441, 22.391], [7.057, 2.488, 17.229], [2.021, 8.523, 22.432], [0.731, 8.225, 20.809], [4.335, 3.192, 25.725], [8.336, -0.306, 24.142], [5.412, 6.701, 20.801], [8.292, 1.446, 26.102], [8.337, 6.693, 24.143], [0.776, 1.474, 20.905], [10.051, 6.67, 20.559], [6.923, 1.444, 24.627], [10.163, 5.064, 18.724], [3.717, 8.507, 20.455], [4.716, 8.376, 22.529], [3.086, -0.306, 24.138], [5.808, -0.306, 24.335], [9.588, -0.307, 25.725], [0.557, -0.306, 24.331], [1.671, 4.946, 24.621], [3.515, 6.753, 21.978], [5.482, 1.443, 26.151], [6.924, 8.444, 24.624], [8.8, -0.364, 22.07], [5.81, 6.693, 24.334], [9.586, 3.193, 25.728], [8.292, 8.446, 26.1], [8.534, 6.661, 21.929], [3.083, 3.194, 24.14], [0.233, 4.944, 26.149], [2.967, 9.314, 12.357], [2.509, 2.277, 15.525], [9.216, 9.197, 15.388], [2.052, 6.492, 20.617], [8.51, 5.097, 18.252], [8.222, 6.522, 17.457], [2.234, 5.288, 17.303], [9.83, 1.153, 14.531], [5.963, 8.421, 20.727], [7.205, 2.961, 20.719], [5.668, 4.588, 12.629], [7.731, 0.294, 20.366], [5.942, 1.538, 21.053], [8.713, 1.534, 14.891], [7.153, 1.406, 22.514], [7.427, 0.74, 19.113], [3.727, 7.662, 17.704], [3.824, 1.341, 15.925], [1.073, 8.242, 16.217], [8.591, 3.834, 16.967], [6.735, 4.116, 18.437], [4.413, 5.199, 19.029], [3.768, 5.906, 17.564], [8.172, 1.022, 18.042], [0.455, 0.242, 16.96], [5.1, 2.385, 16.571], [3.422, 0.174, 17.185], [7.586, 7.85, 20.299], [10.03, 3.095, 20.541], [9.744, 4.951, 22.297], [10.813, 9.649, 15.671], [2.009, 3.221, 20.486]]}, "run_times": ["melt and quench of 2 cells with the learned potential PET-MAD, 64 runs (176 atoms): 3,810 to 7,221 s each on 4 vCPUs (AMD EPYC).", "r²SCAN relaxation, 127 runs (176 atoms): 197 to 989 s each on 16 vCPUs (AMD EPYC, Intel Xeon).", "HSE06 single point, 3 runs (176 atoms): 1,290 to 1,454 s each on 16 vCPUs (AMD EPYC, Intel Xeon)."]}